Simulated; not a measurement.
{"formula": "C5H8ClNO3", "space_group": "P2_12_12_1", "property": "relaxed structure and formation energy", "method": {"name": "r²SCAN+rVV10", "program": "dft", "known_error": "On molecular and organic crystals with hydrogen in our tests, none with a Hubbard U, it put 14 formation energies 0.1 eV per atom below their measured enthalpies, and made volumes 5% too small, on average. Its competing phases and elements may have used any of our builds. Put on one zero, their energies agreed within 0.13 meV per atom in nine of ten, but about one magnetic run in fifty ended in another state."}, "notes": ["The hull is built from a list of measured and predicted phases of these elements, in the same method. Most of those were relaxed by a learned potential and then loosely by DFT, which in a few left the potential's cell as it was.", "The formation energy leaves out zero-point energy, which matters with so much hydrogen, and in our tests those of compounds rich in N–H bonds lay 0.06 to 0.19 eV per atom below their measured enthalpies.", "The cohesive energy is relative to free atoms, and not to free molecules.", "An organic compound can lie far above the hull and still keep, since its bonds change only over high barriers.", "The groups are judged by their atoms' distances, and leave out bonds to metals.", "A label such as C1 counts that element's sites, in the structure's order.", "The formation energy is relative to graphite, H₂ molecules, O₂ molecules, N₂ molecules and Cl₂ molecules.", "Our list of phases has no other structure of this formula, so none was compared.", "In a crystal of molecules, the gap in r²SCAN+rVV10 was typically 35 to 45% narrower than by G₀W₀ in our tests."], "structure": {"cell": {"a": 5.374, "b": 11.305, "c": 11.63}, "sites": [["C", "4a", 0.0782, 0.2301, 0.1912], ["C", "4a", 0.1924, 0.693, 0.7039], ["C", "4a", 0.1816, 0.8507, 0.0222], ["C", "4a", 0.2423, 0.0234, 0.4982], ["C", "4a", 0.256, 0.9469, 0.6054], ["H", "4a", -0.0102, 0.851, 0.0527], ["H", "4a", 0.0277, 0.1707, 0.019], ["H", "4a", 0.0831, 0.7872, 0.3221], ["H", "4a", 0.0485, 0.1821, 0.2716], ["H", "4a", 0.0581, 0.5678, 0.7989], ["H", "4a", 0.1502, 0.0155, 0.9285], ["H", "4a", 0.1928, 0.7978, 0.9441], ["H", "4a", 0.2013, 0.1892, 0.5881], ["O", "4a", 0.0166, 0.6949, 0.6375], ["O", "4a", 0.146, 0.9733, 0.6958], ["O", "4a", 0.2066, 0.6244, 0.7945], ["N", "4a", 0.0995, 0.1483, 0.0971], ["Cl", "4a", 0.0776, 0.5175, 0.0526]], "relaxed_in": "r²SCAN+rVV10", "before_relaxation": {"source": "a measured one from the Crystallography Open Database", "space_group": "P2_12_12_1", "cell": {"a": 5.517, "b": 11.622, "c": 11.964}, "sites": [["C", "4a", 0.0972, 0.2251, 0.1889], ["C", "4a", 0.1829, 0.6969, 0.6991], ["C", "4a", 0.1872, 0.8515, 0.0215], ["C", "4a", 0.2365, 0.0211, 0.4998], ["C", "4a", 0.2455, 0.9486, 0.6046], ["H", "4a", 0.0231, 0.8494, 0.0481], ["H", "4a", 0.0455, 0.1604, 0.0349], ["H", "4a", 0.0468, 0.7718, 0.3215], ["H", "4a", 0.0776, 0.1818, 0.2577], ["H", "4a", 0.0843, 0.5833, 0.7885], ["H", "4a", 0.1573, 0.0126, 0.9429], ["H", "4a", 0.199, 0.8086, 0.9531], ["H", "4a", 0.2074, 0.1819, 0.5765], ["O", "4a", 0.0166, 0.6945, 0.6345], ["O", "4a", 0.1419, 0.9753, 0.6915], ["O", "4a", 0.2012, 0.6309, 0.7878], ["N", "4a", 0.1201, 0.146, 0.0965], ["Cl", "4a", 0.071, 0.5211, 0.05]]}}, "values": {"formation_energy_eV_per_atom": -0.517, "energy_above_hull_meV_per_atom": 190, "cohesive_energy_eV_per_atom": 4.51, "band_gap_eV": 4.79, "gap_is_direct": false, "least_direct_gap_eV": 4.92, "density_g_per_cm3": 1.56, "volume_Å3_per_atom": 9.81, "magnetic_order": "none", "covalent_groups_of_non_metals_per_formula_unit": {"C5H8ClNO3": 1}, "dimensions_of_bonding": 0, "is_polar": false, "nearest_neighbours_Å": {"H–N": 1.02, "H–O": 1.02, "C–H": 1.09, "C–O": 1.22, "C–Cl": 1.82}, "neighbours": {"C1": "2 H at 1.09 Å (107° apart), 1 N at 1.44 Å and 1 C at 1.52 Å (N–C–C 112°)", "C2": "2 O at 1.22 and 1.31 Å (124° apart) and 1 C at 1.52 Å", "C3": "3 H at 1.09 Å and 1 C at 1.51 Å", "C4": "1 H at 1.09 Å, 2 C at 1.51 and 1.52 Å (C–C–C 112°) and 1 Cl at 1.82 Å", "C5": "1 O at 1.24 Å, 1 N at 1.33 Å (O–C–N 122°) and 1 C at 1.52 Å", "H1, H3, H4, H6, H7 and H8": "1 C at 1.09 Å", "H2": "1 N at 1.02 Å, facing 1 O at 1.85 Å (N–H···O 164°)", "H5": "1 O at 1.02 Å, facing 1 O at 1.53 Å (O–H···O 174°)", "O1 and O2": "1 C at 1.22 to 1.24 Å", "O3": "1 H at 1.02 Å and 1 C at 1.31 Å", "N": "1 H at 1.02 Å and 2 C at 1.33 and 1.44 Å (C–N–C 121°)", "Cl": "1 C at 1.82 Å"}, "lowest_mixture_of_other_formulas": [{"formula": "H2O", "space_group": "R-3", "share_of_atoms": 0.333, "formation_energy_eV_per_atom": -1.067, "structure_is_from": "the Materials Project"}, {"formula": "NH4Cl", "space_group": "P-43m", "share_of_atoms": 0.333, "formation_energy_eV_per_atom": -0.706, "structure_is_from": "the Materials Project"}, {"formula": "C", "share_of_atoms": 0.25}, {"formula": "CO2", "space_group": "Pa-3", "share_of_atoms": 0.083, "formation_energy_eV_per_atom": -1.384, "structure_is_from": "the Materials Project"}], "energy_above_that_mixture_meV_per_atom": 190}, "measured": ["Measured at an unlisted temperature: a = 5.517 Å, b = 11.622 Å and c = 11.964 Å (Sun et al., Acta Crystallographica E, 2012; COD 2236156). The relaxed volume is 7.9% smaller. In the measured cell, the relaxed fractional coordinates put every atom but H within 0.13 Å of its measured place, and every H within 0.27 Å. A measured place of H is often rough, above all where it was found with X-rays, which hardly see H and put it too near the atom that it is bonded to.", "Measured: volume 10.65 Å³/atom (293 K, diffraction).", "Measured: volume 10.59 Å³/atom (173 K, diffraction)."], "notes_on_the_results": {"notes": ["DFT reaches this structure both by itself and after a learned potential has taken the relaxation's first steps. No distortion of lower symmetry was looked for, except any that an order of spins or orbitals brings, so the crystal may be unstable against one.", "Its volume ends 8% smaller than in the measured structure from which it began. The calculation leaves out thermal and zero-point expansion.", "The strongest bonds, judged by their lengths, form separate C₅H₈O₃NCl groups, and the shortest contact between those is H–O at 1.53 Å. Between atoms other than H it is O–O at 2.55 Å.", "No moments survive from a start with parallel spins.", "The band gap is indirect, from Γ to the zone-boundary point k = (0.5, 0, 0). The least direct gap lies at the zone-boundary point k = (0.5, 0, 0). Here k is in the reciprocal axes of the conventional cell."]}, "run_times": {"relaxation_and_ground_state": ["The learned potential PET-MAD, first guess at the structure, which DFT may not use (72 atoms): 26 s on 4 vCPUs (AMD EPYC).", "r²SCAN+rVV10 single point, 2 runs (72 atoms, 12 k-points, spin-polarised): 26 to 28 s each on 16 vCPUs (Intel Xeon).", "r²SCAN+rVV10 relaxation, 4 runs (72 atoms): from 17 s (8 k-points, 9 steps) to 84 s (8 k-points, 11 steps) on 16 vCPUs (Intel Xeon), summing to 3.4 min.", "r²SCAN+rVV10 single point with band energies, 3 runs (72 atoms, 12 k-points): from 17 s (bands at 6 k-points) to 60 s (bands at 50 k-points) on 16 vCPUs (Intel Xeon), summing to 97 s.", "Together these used 96 vCPU-minutes."]}}